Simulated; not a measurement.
{"material": "amorphous Ga₀.₇Si₀.₃O₁.₆₅ on 4H-SiC", "family": "amorphous insulators on GaN and silicon carbide", "design": {"channel": "4H-SiC", "host": "Ga", "guest": "Si", "share": 0.3, "nitrogen": 0}, "what": "one cell of amorphous Ga₀.₇Si₀.₃O₁.₆₅", "formula": "Ga32O76Si14", "method": "Quenched from the melt with the learned potential PET-MAD, which also gave the vibrations, and relaxed with its cell in r²SCAN (our DFT code). The gap with vibrations is from one snapshot, so its difference from the gap at rest is noisy. A gap is at Γ. It passes over one filled level for every 20 anions, and up to as many empty ones that are spread over fewer than ten atoms. The optical permittivity is from r²SCAN in VASP.", "check_against_measurements": {"summary": "Barriers for holes were compared with 18 photoemission values from three groups, mostly of simple oxides on GaN. A change of insulator within one group's values was 0.63 eV off, against 1.03 eV for predicting no change, but among the metal oxides alone it was hardly better than predicting no change. Barriers for electrons failed the same check (1.6 eV off, no better than no change), and oxynitrides, the interface's own dipole and the other properties are unchecked.", "properties": {"barrier for holes": {"bar": "missed, with an error in a change of 0.63 eV, where 0.5 was allowed and predicting no change gives 1.03", "least_change_taken_as_resolved": "0.65 eV"}}, "failed": {"barrier for electrons": "an error in a change of 1.63 eV, against a bar of 0.50 and 1.60 for predicting no change"}}, "known_limit": "Against 12 measured cases on GaN and SiC, ten of this method's conduction edges were within about 0.8 eV, as often high as low. MgO's was about 3 eV too low, and that of an oxide of Al and Ti 1.5 eV too high. So a change in the barrier for electrons between insulators was no better than predicting none.", "caveats": ["By our own rule, a cell is partly crystallised if its cations' strongest Bragg peak is over half a perfect crystal's. Glassy ones have 0.15 to 0.4 of it, and some lie between.", "The hybrid's gaps of these glasses can miss those of real films by about 2 eV either way. Silica's is 9.9 eV against a measured 8.9 (Afanas'ev and Stesmans, 2000), and MgO's barriers on GaN are 2.3 eV for holes and 0.1 for electrons, against a measured 1.2 and 2.8 (Supardan and colleagues, 2019)."], "quench_ps": 14.1, "partly_crystallised": false, "density_g_cm3": 3.674, "optical_permittivity_zz": 2.68, "gap_ev": {"r2scan": 3.291, "hse06": 4.455, "dielectric_dependent_pbe0": 6.459, "dielectric_dependent_pbe0_with_vibrations": 6.109}, "cations": {"Ga": {"anions_around": 4.312, "median_bond_angstrom": 1.883}, "Si": {"anions_around": 4.0, "median_bond_angstrom": 1.629}}, "largest_force_left_ev_angstrom": 0.033, "structure_from_learned_potential": {"lattice_angstrom": [[12.049, 0.0, 0.0], [0.0, 12.049, 0.0], [0.0, 0.0, 12.049]], "sites_fractional": [["Ga", 0.9895, 0.7254, 0.2986], ["Ga", 0.5559, 0.6164, 0.0798], ["O", 0.7019, 0.8904, 0.4129], ["Ga", 0.9821, 0.1917, 0.6239], ["O", 0.6775, 0.308, 0.9729], ["O", 0.966, 0.3059, 0.7258], ["O", 0.4573, 0.6658, 0.193], ["Si", 0.2677, 0.9529, 0.7929], ["Si", 0.585, 0.9295, 0.3472], ["O", 0.1119, 0.8246, 0.986], ["Ga", 0.4239, 0.6934, 0.6442], ["O", 0.3513, 0.1441, 0.2466], ["Ga", 0.6799, 0.0045, 0.8679], ["O", 0.885, 0.0926, 0.5676], ["O", 0.799, 0.4672, 0.31], ["O", 0.8796, 0.1703, 0.9399], ["Ga", 0.8663, 0.9997, 0.7089], ["Si", 0.3682, 0.8563, 0.4592], ["O", 0.3208, 0.5911, 0.6636], ["Si", 0.8932, 0.4382, 0.2123], ["O", 0.2738, 0.5351, 0.2743], ["O", 0.989, 0.0861, 0.7464], ["O", 0.1399, 0.1773, 0.355], ["O", 0.1156, 0.2524, 0.5847], ["O", 0.9686, 0.7807, 0.8228], ["Si", 0.849, 0.8002, 0.8808], ["O", 0.5988, 0.4723, 0.1415], ["O", 0.6064, 0.9235, 0.6311], ["Ga", 0.7094, 0.8406, 0.5662], ["O", 0.0112, 0.8357, 0.1843], ["O", 0.4657, 0.7558, 0.9967], ["Ga", 0.2675, 0.6912, 0.2795], ["Ga", 0.7256, 0.37, 0.4085], ["O", 0.1849, 0.0116, 0.1399], ["O", 0.9979, 0.5253, 0.2147], ["Ga", 0.5058, 0.6513, 0.3482], ["O", 0.2767, 0.9372, 0.4023], ["O", 0.6473, 0.543, 0.7017], ["Ga", 0.1234, 0.4869, 0.2865], ["Ga", 0.2955, 0.2705, 0.1688], ["O", 0.1219, 0.2758, 0.8665], ["O", 0.3598, 0.8652, 0.8361], ["O", 0.8577, 0.869, 0.6165], ["Ga", 0.2706, 0.0851, 0.3711], ["O", 0.9227, 0.6109, 0.4799], ["Ga", 0.2568, 0.2047, 0.8786], ["O", 0.5077, 0.7139, 0.7841], ["Si", 0.6166, 0.0588, 0.6329], ["O", 0.31, 0.3744, 0.4221], ["O", 0.573, 0.9037, 0.8712], ["O", 0.3586, 0.8184, 0.5853], ["O", 0.1138, 0.4805, 0.6663], ["O", 0.4014, 0.3697, 0.2185], ["Ga", 0.0566, 0.2401, 0.2385], ["O", 0.2795, 0.7939, 0.1688], ["Ga", 0.0496, 0.5351, 0.5316], ["O", 0.9149, 0.0039, 0.0739], ["O", 0.124, 0.6669, 0.3269], ["O", 0.2881, 0.023, 0.6849], ["Ga", 0.6388, 0.6282, 0.8238], ["Ga", 0.1825, 0.6196, 0.7019], ["Ga", 0.4397, 0.8187, 0.1376], ["O", 0.6117, 0.3025, 0.346], ["Ga", 0.7117, 0.7487, 0.2205], ["O", 0.7387, 0.6942, 0.5606], ["Si", 0.3648, 0.4467, 0.3286], ["Ga", 0.2983, 0.0488, 0.0534], ["O", 0.839, 0.0775, 0.3615], ["O", 0.8142, 0.2711, 0.4784], ["O", 0.5308, 0.6476, 0.5415], ["O", 0.4288, 0.9805, 0.1037], ["O", 0.6105, 0.5446, 0.9462], ["O", 0.5655, 0.8471, 0.241], ["O", 0.8384, 0.4437, 0.0908], ["O", 0.6544, 0.672, 0.3436], ["O", 0.9521, 0.834, 0.4129], ["O", 0.9358, 0.3222, 0.2641], ["O", 0.0187, 0.1822, 0.1075], ["O", 0.0979, 0.4327, 0.4295], ["O", 0.4755, 0.5062, 0.3655], ["O", 0.2639, 0.0481, 0.8976], ["Ga", 0.9815, 0.2102, 0.8454], ["O", 0.7156, 0.0743, 0.7312], ["Si", 0.7963, 0.1393, 0.4728], ["Si", 0.6744, 0.1987, 0.0471], ["Si", 0.6486, 0.5913, 0.5793], ["O", 0.8035, 0.8836, 0.2119], ["O", 0.6457, 0.0855, 0.9852], ["Si", 0.8997, 0.8805, 0.1145], ["Si", 0.9004, 0.138, 0.0682], ["O", 0.4891, 0.9121, 0.4378], ["O", 0.1527, 0.8853, 0.7823], ["O", 0.701, 0.5011, 0.4924], ["O", 0.1696, 0.3453, 0.2081], ["O", 0.8663, 0.8, 0.0149], ["O", 0.6782, 0.7005, 0.0879], ["O", 0.6754, 0.1001, 0.518], ["O", 0.5625, 0.2162, 0.1317], ["O", 0.8171, 0.9302, 0.8463], ["Ga", 0.5573, 0.3519, 0.2199], ["Ga", 0.4925, 0.0924, 0.1941], ["O", 0.1554, 0.6696, 0.8381], ["O", 0.5055, 0.1243, 0.6603], ["Si", 0.4778, 0.8146, 0.8741], ["O", 0.2937, 0.2565, 0.7395], ["Ga", 0.132, 0.3375, 0.7171], ["O", 0.5873, 0.0529, 0.3007], ["Ga", 0.7021, 0.445, 0.0276], ["Ga", 0.1526, 0.8685, 0.1203], ["Ga", 0.3563, 0.1484, 0.6384], ["Ga", 0.1938, 0.2874, 0.458], ["O", 0.7843, 0.1789, 0.1258], ["O", 0.3058, 0.1688, 0.4955], ["O", 0.0802, 0.681, 0.5936], ["O", 0.7589, 0.7168, 0.8352], ["O", 0.3733, 0.7377, 0.3832], ["Ga", 0.9492, 0.7545, 0.5509], ["Si", 0.0991, 0.7877, 0.8606], ["O", 0.3091, 0.2065, 0.0287], ["Ga", 0.8443, 0.9292, 0.3566], ["Ga", 0.788, 0.5992, 0.3939], ["O", 0.8475, 0.6843, 0.2775]]}, "structure_after_r2scan": {"lattice_angstrom": [[11.965, 0.431, -0.187], [0.431, 12.047, 0.189], [-0.187, 0.189, 12.062]], "sites_fractional": [["Ga", 0.9923, 0.738, 0.2977], ["Ga", 0.5616, 0.6154, 0.0889], ["O", 0.7097, 0.8902, 0.4132], ["Ga", 0.9563, 0.2086, 0.6042], ["O", 0.6552, 0.3025, 0.9774], ["O", 0.9487, 0.3185, 0.7099], ["O", 0.4653, 0.6698, 0.2039], ["Si", 0.2579, 0.9558, 0.7979], ["Si", 0.5822, 0.9159, 0.3542], ["O", 0.1214, 0.8072, 0.9896], ["Ga", 0.4294, 0.681, 0.6513], ["O", 0.3409, 0.14, 0.2417], ["Ga", 0.675, 0.003, 0.8608], ["O", 0.882, 0.0815, 0.5609], ["O", 0.8047, 0.4844, 0.3133], ["O", 0.8708, 0.1918, 0.9351], ["Ga", 0.8673, 0.0046, 0.7056], ["Si", 0.3715, 0.8391, 0.4614], ["O", 0.3369, 0.5756, 0.6733], ["Si", 0.8914, 0.446, 0.2126], ["O", 0.2788, 0.5295, 0.263], ["O", 0.9768, 0.099, 0.7413], ["O", 0.1395, 0.1808, 0.3515], ["O", 0.0983, 0.2566, 0.5737], ["O", 0.9741, 0.7714, 0.8285], ["Si", 0.8528, 0.7968, 0.8806], ["O", 0.5931, 0.4623, 0.1442], ["O", 0.6137, 0.9373, 0.6218], ["Ga", 0.718, 0.8425, 0.5698], ["O", 0.011, 0.8418, 0.18], ["O", 0.4761, 0.7575, 0.002], ["Ga", 0.274, 0.6843, 0.2739], ["Ga", 0.7459, 0.3799, 0.4083], ["O", 0.1747, 0.0131, 0.1336], ["O", 0.9913, 0.5306, 0.2057], ["Ga", 0.51, 0.6379, 0.367], ["O", 0.2917, 0.9371, 0.4002], ["O", 0.6616, 0.5391, 0.7129], ["Ga", 0.1242, 0.4944, 0.2778], ["Ga", 0.2938, 0.2746, 0.1653], ["O", 0.1058, 0.2792, 0.8587], ["O", 0.3552, 0.8652, 0.8444], ["O", 0.8664, 0.8655, 0.6188], ["Ga", 0.2728, 0.0863, 0.3729], ["O", 0.9283, 0.6256, 0.4903], ["Ga", 0.2452, 0.2079, 0.8771], ["O", 0.5127, 0.7151, 0.7875], ["Si", 0.6145, 0.0718, 0.629], ["O", 0.3084, 0.3704, 0.4207], ["O", 0.5706, 0.9047, 0.8669], ["O", 0.3598, 0.8097, 0.5898], ["O", 0.119, 0.4817, 0.6633], ["O", 0.4067, 0.3546, 0.2257], ["Ga", 0.0563, 0.2457, 0.2316], ["O", 0.2828, 0.7982, 0.1728], ["Ga", 0.0618, 0.5429, 0.5267], ["O", 0.9185, 0.0073, 0.054], ["O", 0.1267, 0.6629, 0.3158], ["O", 0.2795, 0.0229, 0.6876], ["Ga", 0.6497, 0.6268, 0.8309], ["Ga", 0.1952, 0.6112, 0.7014], ["Ga", 0.4403, 0.8192, 0.1401], ["O", 0.6481, 0.2962, 0.3445], ["Ga", 0.7107, 0.7532, 0.2223], ["O", 0.7321, 0.694, 0.5686], ["Si", 0.3691, 0.4373, 0.3296], ["Ga", 0.2884, 0.0523, 0.0552], ["O", 0.8203, 0.0853, 0.3541], ["O", 0.8321, 0.2674, 0.4868], ["O", 0.5315, 0.6274, 0.5439], ["O", 0.4248, 0.9793, 0.1039], ["O", 0.6117, 0.5473, 0.9517], ["O", 0.5767, 0.8581, 0.2328], ["O", 0.8317, 0.4376, 0.0928], ["O", 0.6536, 0.6735, 0.349], ["O", 0.9636, 0.8479, 0.4089], ["O", 0.9362, 0.3284, 0.2721], ["O", 0.0131, 0.1853, 0.1065], ["O", 0.0989, 0.441, 0.4223], ["O", 0.4812, 0.4916, 0.3653], ["O", 0.2523, 0.0509, 0.899], ["Ga", 0.9657, 0.2213, 0.8328], ["O", 0.7116, 0.0828, 0.73], ["Si", 0.789, 0.1415, 0.4689], ["Si", 0.6657, 0.1881, 0.0479], ["Si", 0.6589, 0.5854, 0.5885], ["O", 0.8014, 0.8977, 0.2027], ["O", 0.645, 0.079, 0.9816], ["Si", 0.8958, 0.8895, 0.1073], ["Si", 0.8991, 0.143, 0.0591], ["O", 0.5031, 0.8582, 0.4398], ["O", 0.1448, 0.89, 0.7887], ["O", 0.721, 0.4996, 0.5031], ["O", 0.1644, 0.351, 0.2006], ["O", 0.8635, 0.804, 0.0151], ["O", 0.6887, 0.6852, 0.0987], ["O", 0.6672, 0.1246, 0.5179], ["O", 0.5623, 0.2002, 0.1412], ["O", 0.8162, 0.9271, 0.8371], ["Ga", 0.5648, 0.3391, 0.2251], ["Ga", 0.4846, 0.0834, 0.1986], ["O", 0.173, 0.6684, 0.8333], ["O", 0.4976, 0.1297, 0.6615], ["Si", 0.4806, 0.8155, 0.8763], ["O", 0.2789, 0.2554, 0.7362], ["Ga", 0.1171, 0.3343, 0.707], ["O", 0.5473, 0.0446, 0.3319], ["Ga", 0.6943, 0.4325, 0.0303], ["Ga", 0.1499, 0.8714, 0.1158], ["Ga", 0.346, 0.146, 0.6424], ["Ga", 0.1878, 0.29, 0.4549], ["O", 0.7825, 0.1715, 0.1226], ["O", 0.3015, 0.1671, 0.4965], ["O", 0.1031, 0.686, 0.5831], ["O", 0.7645, 0.7148, 0.839], ["O", 0.3646, 0.7193, 0.3932], ["Ga", 0.9679, 0.7672, 0.5477], ["Si", 0.1061, 0.7828, 0.8621], ["O", 0.3006, 0.2089, 0.0266], ["Ga", 0.8415, 0.9373, 0.348], ["Ga", 0.7939, 0.6106, 0.4055], ["O", 0.8486, 0.7028, 0.2926]]}, "run_times": ["r²SCAN and HSE06 on the channel's crystal in our DFT code (8 atoms): 8 s on 16 vCPUs (Intel Xeon).", "melt, quench and vibrations of the glass with PET-MAD, 6 runs (122 atoms): 1,129 to 1,487 s each on 4 vCPUs (Intel Xeon).", "r²SCAN relaxation of the glass in our DFT code, 6 runs (122 atoms): 143 to 1,063 s each on 16 vCPUs (AMD EPYC, Intel Xeon).", "levels of the glass in our DFT code, once with HSE06 and twice with dielectric-dependent PBE0, 6 runs (122 atoms): 358 to 1,308 s each on 16 vCPUs (AMD EPYC, Intel Xeon).", "melt and quench of the insulator on the channel with PET-MAD, 10 runs (294 atoms): 701 to 1,653 s each on 16 vCPUs (AMD EPYC, Intel Xeon).", "r²SCAN relaxation of the stack in our DFT code, 10 runs (390 atoms): 196 to 499 s each on 16 vCPUs (AMD EPYC, Intel Xeon)."]}